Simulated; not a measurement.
{"formula": "VRh6Ir", "space_group": "P4/mmm", "property": "electric field gradients and quadrupole couplings", "method": {"name": "r²SCAN", "program": "dft", "known_error": "These runs use's own PAW data, which differ from the ground state's."}, "notes": ["The gradients are for atoms at rest. Vzz is the tensor's principal value of largest size. A coupling is the size of eQVzz/h, for the isotope's tabulated quadrupole moment Q (Stone, IAEA, INDC(NDS)-0833, 2021). A site's number counts its element's sites in the structure's order.", "Spin–orbit coupling is left out, which can move the gradients at and beside Ir. In our tests it moved some heavy elements' by next to nothing, and Bi's in Bi₂Se₃ by over half."], "caution": "Some of these results are doubtful; see the notes after them.", "structure": {"cell": {"a": 5.37, "c": 3.79}, "sites": [["V", "1a", 0, 0, 0], ["Rh", "2f", 0, 0.5, 0], ["Rh", "4k", 0.2471, 0.2471, 0.5], ["Ir", "1c", 0.5, 0.5, 0]], "relaxed_in": "r²SCAN", "starting_structure": "a calculated one from the Alexandria database"}, "values": {"sites": {"V": {"Vzz_1e21_V_per_m2": -0.83, "asymmetry": 0.0, "isotope": "51V", "quadrupole_coupling_size_MHz": 1.04, "highest_NQR_line_MHz": 0.223}, "Rh1": {"Vzz_1e21_V_per_m2": 1.61, "asymmetry": 0.69}, "Rh2": {"Vzz_1e21_V_per_m2": -0.58, "asymmetry": 0.74}, "Ir": {"Vzz_1e21_V_per_m2": 4.42, "asymmetry": 0.0, "Vzz_axis": "along c", "isotope": "191Ir", "quadrupole_coupling_size_MHz": 87.2, "highest_NQR_line_MHz": 43.6}}}, "ground_state": {"method": "r²SCAN", "program": "dft", "energy_above_hull_meV_per_atom": 58, "magnetic_order": "none"}, "notes_on_the_results": {"notes": ["By Löwdin's projections in the DFT code, Ir's d orbitals hold 7.86 electrons, and dxy + dx²−y² − (dxz + dyz)/2 − dz² is −0.01, with z along the axis of Vzz. These counts move charge from anions to cations, so they compare only between sites with like neighbours, and to about 0.03 electron. A positive imbalance makes Vzz more positive, but uneven p orbitals, which aren't counted, often outweigh it.", "The gradient at Ir is less sure than the known error says.", "At V, Rh1 and Rh2, a coarser mesh of k-points may change the gradient by up to a quarter, or by 0.04 × 10²¹ V/m² where it is small."]}, "run_times": {"this_property": ["r²SCAN single point with electric field gradients (8 atoms, 3,564 k-points): 2.2 min on 4 vCPUs (Intel Xeon).", "r²SCAN single point with electric field gradients on a coarser k-mesh as a check (8 atoms, 1,764 k-points): 75 s on 4 vCPUs (Intel Xeon).", "r²SCAN single point (8 atoms, 784 k-points): 27 s on 4 vCPUs (Intel Xeon).", "Together these used 16 vCPU-minutes."]}}